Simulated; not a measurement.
{"formula": "Ni3Pt", "space_group": "Pm-3m", "property": "barrier to an atom's migration", "of": {"atom": "Ni", "mechanism": "vacancy", "path": "the easiest"}, "method": {"name": "r²SCAN in a supercell, on paths from nudged elastic bands in the learned potential PET-OMat", "program": "The DFT code, with UPET 0.3.1 and ASE 3.30 for the paths", "known_error": "For vacancies in eight pure metals in our tests, plain r²SCAN missed measured barriers by 0.12 eV on average."}, "notes": ["The barrier is the least energy, above the lowest form of one isolated vacancy, at which the hops that were found join into an endless path. The energy to make the vacancy, its binding to other defects, and zero-point motion are left out.", "The supercell has 64 atoms and repeats every 10.2 Å, with the crystal's lattice held. The vacancy is neutral, since the crystal is a metal.", "The potential's own values and the size corrections come from structures that the learned potential PET-OMat relaxed and DFT didn't. The potential was trained on PBE.", "Each energy has its own size correction, for the strain between the defect and its periodic copies, which the potential finds in a cell of 256 atoms.", "For such a defect a potential can be much farther from DFT than for a simple ion in a salt. PET-OMat takes no spins as input, and learned mostly from parallel ones.", "Fixed settings of the search for hops, unless a run says otherwise: BFGS relaxes the defect's forms to 0.015 eV/Å or for 150 steps, whichever comes first. A band starts with 5 to 9 images between its ends, and has springs of 1 eV/Å² and the improved tangent. FIRE moves it to 0.3 eV/Å or for 25 steps, and then, with its top image climbing and looser limits for the others, to 0.04 eV/Å or for 80 steps. A band that passes a resting place is split there. A top image that hasn't settled is then moved on its own, by BFGS. A hop is given up if its ends relax to other places, if over 0.12 eV/Å is left on its top image, or if an atom jumps over 2.2 Å between images. In a larger cell BFGS relaxes each form and saddle to 0.01 eV/Å or for 110 steps, with a saddle kept from moving along its band. Any band still running 120 minutes into the search is stopped, and so is any relaxation at 180 minutes.", "Fixed settings of DFT's correction of a hop: it takes up to 10 quasi-Newton steps, which start from the potential's force constants and move no atom over 0.2 Å. They end once the next is predicted to change the energy by under 0.02 eV, or 0.06 after the last that is allowed, and that change is added. A saddle whose first forces reach 0.15 eV/Å (rms) is also tested by a step off it, if any step is left.", "The values leave out spin–orbit coupling.", "The remaining notes are on the crystal's structure and ground state.", "r²SCAN can give a metal moments that are too large, or that the real one lacks, and can choose the wrong order."], "caution": "Some of these results are doubtful; see the notes after them.", "values": {"barrier_eV": 1.06, "path_crosses_the_crystal": "in all three directions", "hops_calculated_in_DFT": [{"between": "two Ni sites", "length_Å": 2.56, "direction": "along ⟨110⟩", "saddle_above_the_lowest_form_eV": 1.06}], "neighbours_of_the_moving_atom": {"at_the_limiting_saddle": "4 Ni at 2.30 to 2.55 Å and 2 Pt at 2.46 Å", "nearest_other_atom_there": "Ni at 3.00 Å", "nearest_Ni_there_had_they_not_moved": "2.08 to 2.64 Å", "nearest_Ni_when_it_is_on_its_lattice_site": "8 at 2.56 Å"}, "size_correction_in_the_barrier_eV": 0.06, "by_the_learned_potential_alone": {"barrier_eV": 1.12, "energies_along_the_limiting_hop_without_size_correction_eV": [0.0, 0.27, 0.82, 1.06, 0.82, 0.27, 0.0], "limiting_hop_bows_by_Å": 0.2}}, "structure": {"cell": {"a": 3.623}, "sites": [["Ni", "3c", 0, 0.5, 0.5], ["Pt", "1a", 0, 0, 0]], "relaxed_in": "r²SCAN", "starting_structure": "a calculated one from the Materials Project"}, "ground_state": {"method": "r²SCAN", "program": "dft", "energy_above_hull_meV_per_atom": 0, "magnetic_order": "ferromagnetic"}, "notes_on_the_results": {"notes": ["For the vacancy, DFT's energy is that of a structure which the potential relaxed and DFT didn't, since DFT's forces on it were already small. Only hops between Ni's own sites were tried, though in an alloy a path through another element's may be lower.", "The supercell's net moment is 45.6 μB with the vacancy at rest, and 45.5 at the saddle, where the moving Ni has 1.1. Each was started from one pattern of spins, and other states of the spins or orbitals, which weren't searched, could shift the barrier.", "On the potential's vacancy and saddle, r²SCAN found forces of 0.07 eV/Å (rms). Relaxing the saddle in r²SCAN moved atoms by up to 0.03 Å. That took 1 step for the saddle.", "In the supercell the potential has 1.06 eV for the saddle that limits its own easiest path, and on the same structures, with no atom moved, a second potential, MACE-MPA-0, has 1.13 eV.", "The search follows a limited number of forms and hops, and can miss a lower path. Of 3 candidate hops, 1 was followed to a saddle."]}, "run_times": {"this_property": ["The learned potential PET-OMat, relaxations and nudged elastic bands for a vacancy's hops (63 atoms, at least 1 path, minima and saddles relaxed again with 255 atoms): 43 s on 16 vCPUs (Intel Xeon).", "The learned potential PET-OMat, finite-difference Hessian to precondition DFT's steps, 2 runs (63 atoms): 35 to 36 s each on 4 vCPUs (AMD EPYC).", "r²SCAN single point, 3 runs (63 atoms, 4×4×4 k-mesh, spin-polarised): 2.5 to 7.7 min each on 16 vCPUs (AMD EPYC), summing to 15 min.", "Together these used 4.3 vCPU-hours."]}}